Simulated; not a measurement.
{"formula": "Ba2LuIrO6", "space_group": "Fm-3m", "property": "band gap", "method": {"name": "HSE06, without phonons or spin–orbit coupling", "program": "dft", "known_error": "In our one test on a magnet of a 4d or 5d metal HSE06's gap was about 2 eV wider than the measured one, and in 44 magnetic insulators of 3d metals it missed by 0.7 eV on average."}, "notes": ["The least direct gap is taken within one spin.", "HSE06's band edges were sought on its k-mesh, at points where the ground state's bands lie at or near their edges, and where its own levels pointed to a narrower gap. So a place that symmetry doesn't fix is usually taken from those bands, and is only rough.", "HSE06 with spin–orbit coupling isn't set up here for magnets.", "Spin–orbit coupling, which is left out, may change this gap.", "An atomic sphere holds only a third to three quarters of a 4d or 5d ion's spin.", "Coordinates of k are in the reciprocal axes of the conventional cell.", "The remaining notes are on the crystal's structure and ground state.", "Without a U, r²SCAN can turn an insulating oxide or halide with moments into a metal.", "The magnetic orders were compared without spin–orbit coupling, which is strong on Ir, and can change which is lowest.", "r²SCAN can give a metal moments that are too large, or that the real one lacks, and can choose the wrong order."], "caution": "Some of these results are doubtful; see the notes after them.", "structure": {"cell": {"a": 8.285}, "sites": [["Ba", "8c", 0.25, 0.25, 0.25], ["Lu", "4a", 0, 0, 0], ["Ir", "4b", 0.5, 0.5, 0.5], ["O", "24e", 0.2623, 0, 0]], "relaxed_in": "r²SCAN", "starting_structure": "a calculated one from the Open Quantum Materials Database"}, "values": {"band_gap_eV": 0.79, "gap_type": "indirect", "valence_top_at": "near k = (0.6, 0.6, 0.2)", "conduction_bottom_at": "Γ", "least_direct_gap_eV": 1.2, "least_direct_gap_at": "near k = (0.45, 0.24, 0.18)", "band_gap_with_spin_orbit_eV": null, "sizes_of_the_largest_moments_within_atomic_spheres_μB": {"Ir": 0.92, "O": 0.1}}, "ground_state": {"method": "r²SCAN", "program": "dft", "energy_above_hull_meV_per_atom": 0, "band_gap_eV": 0.0, "band_gap_with_spin_orbit_eV": 0.0, "magnetic_order": "ferromagnetic"}, "notes_on_the_results": {"notes": ["Both edges belong to the minority spin.", "HSE06's state is the lower of two that were found with the d or f orbitals filled differently, by 20 meV per atom.", "HSE06 can hold up moments and open a false gap in a compound of a 4d or 5d metal that is really a metal, as many ruthenates and molybdates are.", "The structure was relaxed as a metal's, since r²SCAN leaves it no gap.", "The remaining notes are on the crystal's structure and ground state.", "The Ir ions lie on a symmetry axis and, by a rough count from the net moment, may have their d level partly filled. Uniform strains that split it led to no clearly lower state, but no run started from a Jahn–Teller distortion that alternates from ion to ion. So r²SCAN could have missed a gap that needs such a distortion, or an order of the orbitals or charges.", "By the formula's charges, its Ir has four 5d electrons, and in an octahedron spin–orbit coupling usually leaves such an ion with no moment (J = 0). So the real crystal may well have no moments on Ir, and no order of them. In our tests K₂OsBr₆ and Ba₂YIrO₆ kept their moments even with the coupling, though both are really non-magnetic (Warzanowski et al., doi:10.1103/PhysRevB.108.125120, 2023; and Hammerath et al., arXiv:1707.06027, 2017)."]}, "run_times": {"this_property": ["HSE06 single point with band energies, 5 runs (10 atoms, 5×5×5 k-mesh, spin-polarised): from 2.7 min (bands at 6 k-points) to 6.5 min (bands at 15 k-points) on 16 vCPUs (AMD EPYC), summing to 24 min.", "PBEsol+U single point, 3 runs (10 atoms, 16 k-points, spin-polarised): 5 to 11 s each on 4 vCPUs (Intel Xeon), summing to 25 s.", "PBEsol+U search for the lowest filling of the orbitals (10 atoms, 16 k-points, spin-polarised, light settings): 66 s on 4 vCPUs (Intel Xeon).", "PBEsol+U single point (10 atoms, 16 k-points, spin-polarised): 5 s on 4 vCPUs (AMD EPYC).", "Together these used 6.4 vCPU-hours."]}}